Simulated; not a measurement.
{"formula": "ZrSi2", "space_group": "Cmcm", "property": "relaxed structure and ground state", "method": {"name": "PBEsol", "program": "VASP 6.6.1", "in_general": "The crystal is relaxed with density functional theory in VASP, a plane-wave PAW code, using PBEsol, a GGA functional, with spin. DFT starts from a learned potential's guess (PET-MAD or PET-OMat) where that lies near the starting structure, and from the starting structure too where the guess goes far. A few collinear magnetic orders are tried wherever a moment survives, and the relaxation keeps the starting symmetry unless such an order lowers it. All this is at 0 K, for perfectly ordered crystals, without zero-point energy, spin–orbit coupling, a Hubbard U or long-range dispersion forces. VASP gives the energies, forces and stresses, and our own optimiser moves the atoms and the cell, with the stress corrected for the finite cutoff."}, "values": {"volume_Å3_per_atom": 16.33, "density_g_per_cm3": 5.0, "formation_energy_eV_per_atom": -0.762, "band_gap_eV": 0.0, "magnetic_order": "none"}, "structure": {"cell": {"a": 3.675, "b": 14.584, "c": 3.657}, "sites": [["Zr", "4c", 0, 0.1049, 0.25], ["Si", "4c", 0, 0.446, 0.25], ["Si", "4c", 0, 0.7497, 0.25]], "relaxed_in": "PBEsol", "starting_structure": "a measured one from the Crystallography Open Database", "before_relaxation": {"space_group": "Cmcm", "cell": {"a": 3.706, "b": 14.735, "c": 3.672}, "sites": [["Zr", "4c", 0, 0.1054, 0.25], ["Si", "4c", 0, 0.4478, 0.25], ["Si", "4c", 0, 0.7504, 0.25]]}}, "measured": ["Measured at an unlisted temperature: a = 3.706 Å, b = 14.735 Å and c = 3.672 Å (Zatorska et al., Journal of Alloys and Compounds 346, 154, 2002; COD 1532424). The relaxed volume is 2.2% smaller. In the measured cell, the relaxed fractional coordinates put every atom within 0.03 Å of its measured place."], "notes_on_the_results": {"notes": ["Relaxed ZrSi₂: space group Cmcm, 6 atoms in the primitive cell, 16.33 Å³ per atom, 5.00 g/cm³", "Neighbours: Zr has 10 Si (4 at 2.70, 4 at 2.80 and 2 at 2.96 Å) and 6 Zr (2 at 3.56, 2 at 3.66 and 2 at 3.67 Å). Si1 has 2 Si at 2.41 Å (99° apart) and 6 Zr (4 at 2.70 and 2 at 2.96 Å). Si2 has 4 Si at 2.59 Å and 4 Zr at 2.80 Å.", "Formation energy: −0.762 eV per atom, from hcp Zr (space group P6_3/mmc) and Si (space group Fd-3m).", "Magnetism: no moments. No lower state came from starting with parallel spins.", "Band gap (PBEsol): none, so it is a metal. Its electrons could fill whole bands, but these overlap the next by at least 0.94 eV. The density of states at the Fermi level, averaged over about 0.1 eV, is 0.21 per eV per atom."]}, "run_times": {"this_calculation": ["VASP, PBEsol single point, 4 runs (6 atoms): from 21 s (280 k-points, light settings) to 24 s (448 k-points) on 16 vCPUs, summing to 89 s.", "The learned potential PET-OMat, finite-difference Hessian to precondition DFT's relaxation, 2 runs (6 atoms): 9 to 13 s each on 4 vCPUs (Intel Xeon).", "VASP, PBEsol relaxation, 2 runs (6 atoms): 54 s (448 k-points, 3 steps) and 60 s (216 k-points, 4 steps) on 16 vCPUs.", "VASP, PBEsol single point with band energies (6 atoms, 448 k-points, bands at 220 k-points): 47 s on 16 vCPUs (Intel Xeon).", "Together these used 68 vCPU-minutes."]}}